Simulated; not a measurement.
{"formula": "Bi2MnFeO6", "space_group": "P1", "property": "band gap", "method": {"name": "HSE06, without phonons or spin–orbit coupling, but for the values that name the coupling", "program": "dft", "known_error": "In our tests on 44 magnetic insulators of 3d metals, HSE06 missed the measured gap, mostly an edge of absorption, by 0.7 eV on average, and was usually too wide."}, "notes": ["Whether the gap is direct is judged in the zone of the magnetic cell, which is twice as large as the crystal's primitive cell and folds its bands.", "Excitations within a partly filled d shell can absorb light far below this gap.", "That is with the moments along c, and is only an estimate, since a magnet's band edges may be other states in the two methods.", "The remaining notes are on the crystal's structure and ground state.", "r²SCAN+U can choose the wrong magnetic order, or give one to a crystal that really has none.", "With a U, an order of the d orbitals can distort a crystal far more than it really does."], "caution": "The crystal's structure or ground state is in some doubt; see the notes after the results.", "structure": {"cell": {"a": 5.423, "b": 5.52, "c": 5.657, "alpha": 118.34, "beta": 117.73, "gamma": 90.63}, "sites": [["Bi", "1a", 0, 0, 0], ["Bi", "1a", 0.4735, 0.4887, 0.9839], ["Mn", "1a", 0.7601, 0.3389, 0.5587], ["Fe", "1a", 0.266, 0.8263, 0.5532], ["O", "1a", 0.0568, 0.1544, 0.561], ["O", "1a", 0.0979, 0.6517, 0.1023], ["O", "1a", 0.4394, 0.1134, 0.0545], ["O", "1a", 0.5261, 0.5977, 0.6461], ["O", "1a", 0.6001, 0.1294, 0.6733], ["O", "1a", 0.9528, 0.641, 0.557]], "relaxed_in": "r²SCAN+U (U = 1.7 eV on Mn and 2.5 eV on Fe)", "starting_structure": "a calculated one from the Alexandria database"}, "values": {"band_gap_eV": 2.72, "gap_type": "indirect", "least_direct_gap_eV": 2.86, "band_gap_with_spin_orbit_eV": 2.7, "sizes_of_the_largest_moments_within_atomic_spheres_μB": {"Fe": 3.94, "Mn": 3.3, "O": 0.11}}, "ground_state": {"method": "r²SCAN+U", "program": "dft", "energy_above_hull_meV_per_atom": 29, "band_gap_eV": 1.46, "band_gap_with_spin_orbit_eV": 1.43, "magnetic_order": "antiferromagnetic", "kind_of_order_is_decided_in_this_method": false}, "notes_on_the_results": {"notes": ["The gap with spin–orbit coupling is HSE06's, less the 0.02 eV that the coupling takes from the gap in r²SCAN+U on this structure.", "The remaining notes are on the crystal's structure and ground state.", "The crystal's relaxation began in space group R3 with 10 atoms in the primitive cell, and didn't keep that symmetry.", "The magnetic order is in doubt, since the runs that ranked the orders may have filled the orbitals differently."]}, "run_times": {"this_property": ["HSE06 single point with band energies (20 atoms, 32 k-points, bands at 5 k-points, spin-polarised): 51 s on 16 vCPUs (AMD EPYC)."]}}